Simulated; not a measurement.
{"material": "amorphous Zr₀.₆Ti₀.₄O₁.₂₂N₀.₅₂ on GaN", "family": "amorphous insulators on GaN and silicon carbide", "design": {"channel": "GaN", "host": "Zr", "guest": "Ti", "share": 0.4, "nitrogen": 0.3}, "what": "one cell of amorphous Zr₀.₆Ti₀.₄O₁.₂₂N₀.₅₂", "formula": "Ti15Zr23N20O46", "method": "Quenched from the melt with the learned potential PET-MAD, which also gave the vibrations, and relaxed with its cell in r²SCAN (our DFT code). The gap with vibrations is from one snapshot, so its difference from the gap at rest is noisy. A gap is at Γ. It passes over one filled level for every 20 anions, and up to as many empty ones that are spread over fewer than ten atoms. The optical permittivity is from r²SCAN in VASP.", "check_against_measurements": {"summary": "Barriers for holes were compared with 18 photoemission values from three groups, mostly of simple oxides on GaN. A change of insulator within one group's values was 0.63 eV off, against 1.03 eV for predicting no change, but among the metal oxides alone it was hardly better than predicting no change. Barriers for electrons failed the same check (1.6 eV off, no better than no change), and oxynitrides, the interface's own dipole and the other properties are unchecked.", "properties": {"barrier for holes": {"bar": "missed, with an error in a change of 0.63 eV, where 0.5 was allowed and predicting no change gives 1.03", "least_change_taken_as_resolved": "0.65 eV"}}, "failed": {"barrier for electrons": "an error in a change of 1.63 eV, against a bar of 0.50 and 1.60 for predicting no change"}}, "known_limit": "Against 12 measured cases on GaN and SiC, ten of this method's conduction edges were within about 0.8 eV, as often high as low. MgO's was about 3 eV too low, and that of an oxide of Al and Ti 1.5 eV too high. So a change in the barrier for electrons between insulators was no better than predicting none.", "caveats": ["By our own rule, a cell is partly crystallised if its cations' strongest Bragg peak is over half a perfect crystal's. Glassy ones have 0.15 to 0.4 of it, and some lie between.", "The hybrid's gaps of these glasses can miss those of real films by about 2 eV either way. Silica's is 9.9 eV against a measured 8.9 (Afanas'ev and Stesmans, 2000), and MgO's barriers on GaN are 2.3 eV for holes and 0.1 for electrons, against a measured 1.2 and 2.8 (Supardan and colleagues, 2019)."], "quench_ps": 13.8, "partly_crystallised": false, "density_g_cm3": 4.705, "optical_permittivity_zz": 5.576, "gap_ev": {"r2scan": 2.899, "hse06": 3.828, "dielectric_dependent_pbe0": 3.975, "dielectric_dependent_pbe0_with_vibrations": 3.766}, "cations": {"Ti": {"anions_around": 5.133, "median_bond_angstrom": 1.955}, "Zr": {"anions_around": 6.174, "median_bond_angstrom": 2.161}}, "largest_force_left_ev_angstrom": 0.01, "structure_from_learned_potential": {"lattice_angstrom": [[11.138, 0.0, 0.0], [0.0, 11.138, 0.0], [0.0, 0.0, 11.138]], "sites_fractional": [["Ti", 0.5097, 0.9688, 0.6808], ["O", 0.3357, 0.0586, 0.3446], ["O", 0.1672, 0.7097, 0.9395], ["Ti", 0.8183, 0.7421, 0.0247], ["Zr", 0.895, 0.3787, 0.4352], ["N", 0.07, 0.4101, 0.1336], ["N", 0.6367, 0.8659, 0.6188], ["Zr", 0.0667, 0.7811, 0.8152], ["N", 0.4595, 0.0155, 0.0638], ["O", 0.8805, 0.597, 0.9841], ["O", 0.6898, 0.108, 0.2443], ["O", 0.9428, 0.8519, 0.6695], ["O", 0.5935, 0.0784, 0.5374], ["N", 0.5455, 0.3236, 0.5873], ["Zr", 0.3618, 0.3506, 0.2288], ["Ti", 0.9023, 0.2281, 0.8519], ["Zr", 0.5181, 0.6068, 0.0887], ["O", 0.5118, 0.4357, 0.1624], ["Ti", 0.6236, 0.635, 0.824], ["Zr", 0.3234, 0.4969, 0.9002], ["O", 0.9895, 0.7442, 0.4506], ["Ti", 0.0603, 0.877, 0.545], ["Zr", 0.6494, 0.2959, 0.1832], ["O", 0.7987, 0.0508, 0.6699], ["N", 0.5333, 0.1274, 0.7569], ["O", 0.8439, 0.2686, 0.1795], ["O", 0.0527, 0.0469, 0.5845], ["Zr", 0.0346, 0.8388, 0.2654], ["N", 0.111, 0.6745, 0.2344], ["O", 0.9175, 0.3866, 0.9009], ["O", 0.4333, 0.8578, 0.7939], ["O", 0.3289, 0.799, 0.2502], ["Zr", 0.6041, 0.3761, 0.9002], ["Ti", 0.1387, 0.3057, 0.0152], ["N", 0.2892, 0.2593, 0.0814], ["Zr", 0.8886, 0.4361, 0.09], ["N", 0.8916, 0.5094, 0.2778], ["N", 0.5928, 0.2151, 0.0077], ["Zr", 0.3905, 0.2558, 0.6913], ["Ti", 0.8584, 0.1271, 0.2774], ["O", 0.5343, 0.6578, 0.6848], ["Ti", 0.5677, 0.4098, 0.4449], ["Zr", 0.7871, 0.8779, 0.7507], ["Zr", 0.2366, 0.725, 0.1058], ["Zr", 0.7751, 0.6573, 0.3166], ["O", 0.7999, 0.2618, 0.5554], ["Ti", 0.6546, 0.2034, 0.6425], ["N", 0.7299, 0.2529, 0.802], ["N", 0.1659, 0.796, 0.6396], ["Zr", 0.0631, 0.6115, 0.5558], ["Zr", 0.5107, 0.8751, 0.9588], ["Ti", 0.5946, 0.7068, 0.536], ["Zr", 0.1334, 0.1125, 0.7539], ["N", 0.9738, 0.2053, 0.4035], ["O", 0.4439, 0.7326, 0.4861], ["O", 0.65, 0.5601, 0.467], ["O", 0.861, 0.7718, 0.1934], ["N", 0.0819, 0.465, 0.433], ["N", 0.6522, 0.7372, 0.9745], ["O", 0.3216, 0.5489, 0.084], ["O", 0.4142, 0.7516, 0.0433], ["O", 0.6516, 0.9521, 0.8582], ["N", 0.5161, 0.5464, 0.9172], ["O", 0.3099, 0.6126, 0.7714], ["N", 0.1411, 0.933, 0.3963], ["O", 0.2445, 0.6041, 0.5314], ["O", 0.9441, 0.0215, 0.1901], ["Zr", 0.4033, 0.1732, 0.9671], ["N", 0.4927, 0.2406, 0.2767], ["O", 0.7079, 0.4242, 0.0526], ["Zr", 0.3396, 0.8842, 0.3975], ["O", 0.9822, 0.2175, 0.7086], ["O", 0.2969, 0.1382, 0.8208], ["O", 0.2423, 0.2935, 0.3718], ["O", 0.1739, 0.3975, 0.8891], ["O", 0.7841, 0.689, 0.7564], ["O", 0.281, 0.3876, 0.6235], ["O", 0.699, 0.4886, 0.7867], ["O", 0.825, 0.0228, 0.4287], ["O", 0.54, 0.9275, 0.3599], ["O", 0.3828, 0.9306, 0.585], ["O", 0.704, 0.36, 0.3593], ["Ti", 0.8989, 0.1261, 0.5547], ["Zr", 0.4991, 0.0625, 0.2422], ["O", 0.2465, 0.1577, 0.5969], ["N", 0.4243, 0.339, 0.8531], ["O", 0.1065, 0.9602, 0.8447], ["N", 0.9045, 0.8482, 0.9236], ["Ti", 0.0638, 0.5178, 0.2672], ["O", 0.6439, 0.6431, 0.2138], ["Zr", 0.3467, 0.7337, 0.6545], ["Ti", 0.2592, 0.4407, 0.4781], ["Zr", 0.9972, 0.0002, 0.0035], ["Ti", 0.6701, 0.1211, 0.8908], ["N", 0.055, 0.1704, 0.9371], ["O", 0.0313, 0.6132, 0.7409], ["O", 0.7215, 0.7819, 0.4343], ["O", 0.9035, 0.491, 0.5909], ["Ti", 0.6708, 0.9508, 0.4653], ["O", 0.4099, 0.4587, 0.3954], ["O", 0.8355, 0.0931, 0.9413], ["Zr", 0.8771, 0.5245, 0.7722], ["Zr", 0.176, 0.1297, 0.4337], ["O", 0.1132, 0.8854, 0.1068]]}, "structure_after_r2scan": {"lattice_angstrom": [[11.319, -0.238, -0.383], [-0.238, 11.619, -0.137], [-0.383, -0.137, 10.303]], "sites_fractional": [["Ti", 0.5042, 0.9441, 0.7122], ["O", 0.3413, 0.0544, 0.3628], ["O", 0.1352, 0.781, 0.0179], ["Ti", 0.8159, 0.7346, 0.0371], ["Zr", 0.9, 0.3669, 0.4219], ["N", 0.0611, 0.4153, 0.1354], ["N", 0.619, 0.8683, 0.6208], ["Zr", 0.0506, 0.7918, 0.8411], ["N", 0.4686, 0.0224, 0.0806], ["O", 0.8722, 0.5967, 0.9835], ["O", 0.6737, 0.1456, 0.2521], ["O", 0.9382, 0.8502, 0.6759], ["O", 0.6014, 0.0891, 0.4706], ["N", 0.5369, 0.315, 0.5699], ["Zr", 0.3521, 0.3714, 0.2248], ["Ti", 0.8994, 0.2286, 0.8205], ["Zr", 0.5567, 0.5907, 0.0974], ["O", 0.5341, 0.4563, 0.2389], ["Ti", 0.616, 0.6327, 0.8129], ["Zr", 0.3317, 0.452, 0.8979], ["O", 0.9939, 0.7129, 0.4662], ["Ti", 0.0607, 0.8548, 0.5504], ["Zr", 0.6419, 0.311, 0.1911], ["O", 0.787, 0.0173, 0.62], ["N", 0.5374, 0.1083, 0.7183], ["O", 0.8369, 0.2964, 0.2077], ["O", 0.0498, 0.025, 0.5724], ["Zr", 0.1033, 0.8323, 0.2248], ["N", 0.1575, 0.6522, 0.2336], ["O", 0.9038, 0.3845, 0.8947], ["O", 0.4194, 0.855, 0.8426], ["O", 0.2899, 0.8354, 0.2121], ["Zr", 0.6132, 0.3701, 0.875], ["Ti", 0.1207, 0.3322, 0.9932], ["N", 0.2809, 0.3097, 0.0373], ["Zr", 0.8811, 0.442, 0.0954], ["N", 0.9046, 0.5219, 0.2858], ["N", 0.6124, 0.216, 0.9915], ["Zr", 0.3931, 0.2262, 0.678], ["Ti", 0.8378, 0.1302, 0.2606], ["O", 0.5043, 0.6738, 0.6835], ["Ti", 0.5646, 0.4385, 0.4418], ["Zr", 0.7853, 0.8776, 0.7554], ["Zr", 0.2763, 0.687, 0.0896], ["Zr", 0.8334, 0.6869, 0.3354], ["O", 0.8043, 0.2375, 0.5183], ["Ti", 0.6499, 0.2069, 0.5969], ["N", 0.7276, 0.2503, 0.7712], ["N", 0.1564, 0.7819, 0.6673], ["Zr", 0.0758, 0.5949, 0.5875], ["Zr", 0.5231, 0.8736, 0.0038], ["Ti", 0.5783, 0.7185, 0.5206], ["Zr", 0.1339, 0.1101, 0.7549], ["N", 0.9844, 0.1849, 0.3864], ["O", 0.4425, 0.7215, 0.429], ["O", 0.635, 0.5713, 0.4993], ["O", 0.9145, 0.782, 0.2056], ["N", 0.0925, 0.4532, 0.4485], ["N", 0.6553, 0.7341, 0.9632], ["O", 0.355, 0.5247, 0.0954], ["O", 0.4588, 0.7344, 0.1018], ["O", 0.6356, 0.9517, 0.8675], ["N", 0.5183, 0.5325, 0.9094], ["O", 0.2911, 0.644, 0.8779], ["N", 0.1595, 0.9053, 0.4088], ["O", 0.2534, 0.5827, 0.5994], ["O", 0.852, 0.0514, 0.1193], ["Zr", 0.4162, 0.1821, 0.9961], ["N", 0.4626, 0.2424, 0.1999], ["O", 0.6911, 0.4358, 0.0582], ["Zr", 0.3562, 0.8749, 0.3947], ["O", 0.9844, 0.2065, 0.6797], ["O", 0.3025, 0.1283, 0.8294], ["O", 0.2498, 0.2898, 0.3659], ["O", 0.1543, 0.4266, 0.8642], ["O", 0.7699, 0.6918, 0.7413], ["O", 0.289, 0.3677, 0.6557], ["O", 0.6906, 0.4923, 0.7633], ["O", 0.8227, 0.0114, 0.3876], ["O", 0.5349, 0.9152, 0.3448], ["O", 0.3757, 0.885, 0.6023], ["O", 0.7017, 0.3808, 0.3786], ["Ti", 0.9091, 0.1104, 0.5264], ["Zr", 0.5011, 0.0781, 0.2741], ["O", 0.2376, 0.1453, 0.5869], ["N", 0.4393, 0.3166, 0.8504], ["O", 0.0952, 0.9697, 0.8506], ["N", 0.896, 0.8488, 0.9371], ["Ti", 0.0758, 0.522, 0.2771], ["O", 0.7156, 0.6569, 0.1872], ["Zr", 0.328, 0.7219, 0.7118], ["Ti", 0.2571, 0.4165, 0.4947], ["Zr", 0.985, 0.0235, 0.0026], ["Ti", 0.669, 0.1204, 0.8657], ["N", 0.0461, 0.1856, 0.9272], ["O", 0.0196, 0.6235, 0.7716], ["O", 0.7182, 0.7833, 0.4316], ["O", 0.909, 0.4802, 0.5924], ["Ti", 0.6816, 0.9514, 0.4709], ["O", 0.391, 0.4658, 0.4117], ["O", 0.8386, 0.0796, 0.8686], ["Zr", 0.864, 0.532, 0.7731], ["Zr", 0.1669, 0.0963, 0.4108], ["O", 0.0871, 0.9987, 0.1647]]}, "run_times": ["r²SCAN and HSE06 on the channel's crystal in our DFT code (4 atoms): 11 s on 16 vCPUs (Intel Xeon).", "melt, quench and vibrations of the glass with PET-MAD, 6 runs (104 atoms): 2,060 to 2,175 s each on 4 vCPUs (AMD EPYC).", "r²SCAN relaxation of the glass in our DFT code, 6 runs (104 atoms): 117 to 551 s each on 16 vCPUs (AMD EPYC, Intel Xeon).", "levels of the glass in our DFT code, once with HSE06 and twice with dielectric-dependent PBE0, 6 runs (104 atoms): 283 to 658 s each on 16 vCPUs (AMD EPYC, Intel Xeon).", "melt and quench of the insulator on the channel with PET-MAD, 10 runs (285 atoms): 1,115 to 1,453 s each on 16 vCPUs (AMD EPYC, Intel Xeon).", "r²SCAN relaxation of the stack in our DFT code, 10 runs (375 atoms): 290 to 982 s each on 16 vCPUs (AMD EPYC, Intel Xeon)."]}